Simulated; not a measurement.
{"formula": "HfO2", "space_group": "Pnma", "property": "point defect", "of": {"defect": "Nb on Hf's site"}, "method": {"name": "HSE06 supercell at one k-point, with the atoms held where r²SCAN left them after a search in PBEsol, and corrected for its size", "program": "VASP 6.6.1, with our DFT code for the band gap and the permittivities, and pydefect 0.10.1 for the correction"}, "notes": ["Charges from +1 to −3 were calculated, in a supercell of 96 atoms whose images lie 10.8 Å apart. There, at one mean-value k-point, away from Γ, VASP relaxed 20 defect structures with PBEsol, and then, with r²SCAN, the best at each charge that the defect held. A relaxation stops, often at its first step in the second functional, once it is predicted to gain under 4 meV more in the first or 8 meV in the second, and that gain is counted. One that runs out of steps may have up to 50 meV left. The size correction (after Kumagai and Oba) uses a static permittivity of 25 to 27 by axis.", "Where Nb has a partly filled d or f shell, its levels are less sure, since its structures and spins come from semilocal functionals, and a hybrid too can misplace such a shell.", "Each charge's spin was chosen at a k-point that splits degenerate levels, and in PBEsol unless another came close there, so a higher one may be the true one. Only the nearest neighbours are listed, so longer bonds may be left out.", "The remaining notes are on the crystal's structure and ground state.", "The gap in r²SCAN is typically 20 to 30% too narrow, by our tests."], "caution": "Some of these results are doubtful; see the notes after them.", "structure": {"cell": {"a": 5.541, "b": 3.317, "c": 6.468}, "sites": [["Hf", "4c", 0.2479, 0.25, 0.109], ["O", "4c", 0.3602, 0.25, 0.4244], ["O", "4c", 0.4775, 0.25, 0.8404]], "relaxed_in": "r²SCAN", "starting_structure": "a calculated one from the Materials Project"}, "values": {"host_band_gap_eV": 4.98, "stable_charges": [1, 0, -1], "transition_levels": [{"charges": "+1/0", "above_valence_band_eV": 3.52, "below_conduction_band_eV": 1.46}, {"charges": "0/-1", "above_valence_band_eV": 4.06, "below_conduction_band_eV": 0.92}]}, "ground_state": {"method": "r²SCAN", "program": "our DFT code", "energy_above_hull_meV_per_atom": 116, "magnetic_order": "none"}, "notes_on_the_results": {"notes": ["VASP then ran HSE06 on five of the defect's structures and on the perfect cell, with the atoms held. Those are the states that were stable in r²SCAN or might become so, with any other spin that lay lowest in PBEsol but that neither of the two could hold, and the hybrid hasn't tested any other charge. The valence-band top is the perfect cell's highest level, moved by r²SCAN's step from its k-point to the true top, and the gap of 5.0 eV is HSE06's by our DFT code. These values leave out spin–orbit coupling, which narrows the ground state's gap by 0.05 eV.", "As the Fermi level rises through the gap, the defect's charge goes from +1 to 0, then −1. (+1/0) lies 3.52 eV above the valence-band top and 1.46 eV below the conduction-band bottom. (0/−1) lies 4.06 eV above the valence-band top and 0.92 eV below the conduction-band bottom.", "Counting from the valence-band top, the study from r²SCAN's energies, in the same gap, has (+1/0) at 3.68 eV; (0/−1) at 4.08 eV.", "At a charge of +1, it has 9 O at 2.09 to 2.50 Å, where Hf had 9 O at 2.13 to 2.56 Å. At a charge of 0, with one unpaired electron and 91% of the atoms' spin on one Nb, it has 8 O at 2.06 to 2.64 Å, where Hf had 9 O at 2.13 to 2.56 Å (of which 1 O is now 2.89 Å away). At a charge of −1, with two unpaired electrons and 88% of the atoms' spin on one Nb, it has 7 O at 2.06 to 2.29 Å, where Hf had 9 O at 2.13 to 2.56 Å (of which 2 O are now 2.92 Å away).", "In HSE06 some of the charge is in a band at a charge of −3, so that state is left out.", "HSE06 often makes so wide a gap too narrow, by a few tenths of an eV or, in the widest, by over 2 eV, so levels may lie further from one edge or both than is given, and one just inside the true gap may be missed.", "The remaining notes are on the crystal's structure and ground state.", "The crystal lies 116 meV per atom above another structure of this formula, a measured one (COD 1528988) in space group P2_1/c."], "on_the_method": {"known_error": "Twenty donors' levels were 0.13 eV from measured ones on average, but the eight deeper than 0.1 eV were 0.3 off and the worst 1.2."}}, "run_times": {"this_property": ["Our DFT code, r²SCAN single point (12 atoms, 72 k-points): 4 s on 4 vCPUs (Intel Xeon 6975P-C).", "Our DFT code, HSE06 single point (12 atoms, 54 k-points): 21 s on 16 vCPUs (AMD EPYC).", "Our DFT code, r²SCAN single point with band energies (12 atoms, 250 k-points, bands at 4 k-points): 8 s on 4 vCPUs (AMD EPYC 9R45).", "Our DFT code, r²SCAN DFPT Γ-point phonons, permittivity and Born charges with their ground state (12 atoms, 72 k-points, further k-points of its own for the field's response): 21 s on 16 vCPUs (AMD EPYC).", "pydefect, finite-size charge corrections, 26 runs: 2 s each on 4 vCPUs, summing to 52 s.", "Its runs, timed or not, include those on the perfect crystal, and the semilocal search for the defect's structures."]}}